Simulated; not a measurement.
{"formula": "LaSc3Se6", "space_group": "P2_1/m", "property": "electric field gradients and quadrupole couplings", "method": {"name": "r²SCAN", "program": "dft", "known_error": "In our tests on 74 crystals, 83 quadrupole couplings of various elements lay typically 10% from the measured ones, and within 25% four times in five, though small ones can be far off."}, "notes": ["The gradients are for atoms at rest. Vzz is the tensor's principal value of largest size. A coupling is the size of eQVzz/h, for the isotope's tabulated quadrupole moment Q (Stone, IAEA, INDC(NDS)-0833, 2021). A site's number counts its element's sites in the structure's order."], "caution": "Some of these results are doubtful; see the notes after them.", "values": {"sites": {"La": {"Vzz_1e21_V_per_m2": -2.97, "asymmetry": 0.41, "isotope": "139La", "quadrupole_coupling_size_MHz": 14.8, "highest_NQR_line_MHz": 3.12}, "Sc1": {"Vzz_1e21_V_per_m2": 0.67, "asymmetry": 0.29, "Vzz_axis": "at 62° to its shortest bond (to Se)", "isotope": "45Sc", "quadrupole_coupling_size_MHz": 3.55, "highest_NQR_line_MHz": 0.754}, "Sc2": {"Vzz_1e21_V_per_m2": 0.67, "asymmetry": 0.42, "Vzz_axis": "at 55° to its shortest bond (to Se)", "isotope": "45Sc", "quadrupole_coupling_size_MHz": 3.54, "highest_NQR_line_MHz": 0.745}, "Sc3": {"Vzz_1e21_V_per_m2": -1.43, "asymmetry": 0.81, "Vzz_axis": "at 49° to its shortest bond (to Se)", "isotope": "45Sc", "quadrupole_coupling_size_MHz": 7.59, "highest_NQR_line_MHz": 1.51}, "Se1": {"Vzz_1e21_V_per_m2": -7.19, "asymmetry": 0.09}, "Se2": {"Vzz_1e21_V_per_m2": -2.05, "asymmetry": 0.88}, "Se3": {"Vzz_1e21_V_per_m2": -1.68, "asymmetry": 0.81}, "Se4": {"Vzz_1e21_V_per_m2": -2.9, "asymmetry": 0.49}, "Se5": {"Vzz_1e21_V_per_m2": 2.96, "asymmetry": 0.6}, "Se6": {"Vzz_1e21_V_per_m2": -4.66, "asymmetry": 0.14}}}, "structure": {"cell": {"a": 11.262, "b": 3.996, "c": 11.454, "beta": 109.63}, "sites": [["La", "2e", 0.0533, 0.25, 0.2013], ["Sc", "2e", 0.1601, 0.25, 0.5905], ["Sc", "2e", 0.4478, 0.25, 0.3374], ["Sc", "2e", 0.6788, 0.25, 0.9974], ["Se", "2e", 0.1268, 0.25, 0.9662], ["Se", "2e", 0.3892, 0.25, 0.5555], ["Se", "2e", 0.4769, 0.25, 0.1132], ["Se", "2e", 0.7226, 0.25, 0.7661], ["Se", "2e", 0.7948, 0.25, 0.2508], ["Se", "2e", 0.9183, 0.25, 0.5851]], "relaxed_in": "r²SCAN", "starting_structure": "a calculated one from the Alexandria database"}, "ground_state": {"method": "r²SCAN", "program": "dft", "energy_above_hull_meV_per_atom": 36, "magnetic_order": "none"}, "notes_on_the_results": {"notes": ["Where the asymmetry is near 1, Vzz's sign and axis say little.", "The remaining notes are on the crystal's structure and ground state.", "At its size, the gap in r²SCAN is typically 20 to 40% too narrow, by our tests, and can be under half the real one."]}, "run_times": {"this_property": ["r²SCAN single point with electric field gradients (20 atoms, 84 k-points): 12 s on 16 vCPUs (AMD EPYC)."]}}